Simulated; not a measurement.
{"series": "on β-Si₃N₄(0001) with 6.0 NH₂ and 6.0 NH per nm²: SiH₃L binds at N–H and loses L as HL", "what_changes": "the ligand L", "about": "These values are gathered from the members' own records, and the series may have further members that aren't given here. A pair of members is compared in the methods that have both. The methods disagree on it if two put it in opposite orders, each by more than any stated margin, and it's otherwise too close to tell if one is within that margin. Signs are counted likewise. A percentage is null where the mean size is within the margin. Agreement between methods doesn't show that they're right.", "quantities": [{"quantity": "the barrier from the lowest earlier minimum on the surface to the saddle, in eV", "methods_and_checks": ["Plane-wave PAW DFT on slabs in VASP 6.6.1, with no zero-point terms. A learned potential proposed the structures, r²SCAN+rVV10 converged them, and any other method is a single point on those. This sort of step missed our check against measurements. Against 4 measured apparent activation energies, of silanes with silica's OH and of water with Al–CH₃, with zero-point terms added, r²SCAN+rVV10 was off by 0.27 eV on average (31% of their mean size), and too low in 2. On the same structures the error was 0.26 eV (30%) in HSE06-D3(BJ), 0.28 eV (33%) in rev-vdW-DF2, 0.48 eV (56%) in RPBE. Of 5 differences over 0.3 eV between those cases, r²SCAN+rVV10 had the right sign in 3, and was off by 0.45 eV (55%) on average. One reference was measured in supercritical CO₂, and one is our slope through two measured rates. No barrier of a metal precursor, or on a nitride, was checked. As a rough test of energies, one molecule's ligand exchanges in r²SCAN+rVV10 released this share of a whole cycle's measured heat, which includes the film's condensation: 72% for Al₂O₃. These checks, and any counts of repeated searches, are from calculations in our DFT code, another code. On our DFT code's structures for 81 cases, VASP's barriers and energies differed from that code's by a mean 0.016 eV in r²SCAN+rVV10 (1.4% of their mean size), by 0.009 eV or less in HSE06-D3(BJ) and RPBE (under 1%), and by 0.031 eV in rev-vdW-DF2 (3%). In the 38 quickest of 64 cases that were repeated whole, r²SCAN+rVV10's values differed by a median 0.013 eV (1%). But three of those searches ended with another path or site, and had values up to fourfold, or 1.5 eV, apart. RPBE has no dispersion term, so can put a state that dispersion binds, as it does a large adsorbed molecule, far too high. The methods' agreement is therefore also counted without it. A value “on a cluster” is a hybrid's on the slab, corrected to the named method on a cluster that is cut from it, and so isn't independent of that hybrid's."], "members": [{"member": "Cl", "r²SCAN+rVV10": 0.52, "CCSD(T) on a cluster": 0.68, "HSE06-D3(BJ)": 0.51, "rev-vdW-DF2": 0.48, "RPBE": 0.68, "ωB97M-V on a cluster": 0.64}, {"member": "NEt₂", "r²SCAN+rVV10": 1.24, "CCSD(T) on a cluster": 1.37, "HSE06-D3(BJ)": 1.23, "rev-vdW-DF2": 1.2, "RPBE": 1.54, "ωB97M-V on a cluster": 1.36}, {"member": "NMe₂", "r²SCAN+rVV10": 1.13, "CCSD(T) on a cluster": 1.25, "HSE06-D3(BJ)": 1.1, "rev-vdW-DF2": 1.08, "RPBE": 1.47, "ωB97M-V on a cluster": 1.25}, {"member": "NsBu₂", "r²SCAN+rVV10": 1.41, "HSE06-D3(BJ)": 1.37, "rev-vdW-DF2": 1.31, "RPBE": 1.44, "ωB97M-V on a cluster": 1.54}], "agreement": {"margin": 0.03, "all methods but CCSD(T) on a cluster and RPBE and ωB97M-V on a cluster": {"on_each_member's_sign": {"agree": 4, "disagree": 0}, "on_each_pair's_order": {"agree": 6, "disagree": 0}}, "all methods": {"on_each_member's_sign": {"agree": 4, "disagree": 0}, "on_each_pair's_order": {"agree": 4, "disagree": 1, "too_close_to_tell": 1}}, "HSE06-D3(BJ) against r²SCAN+rVV10": {"on_each_member's_sign": {"agree": 4, "disagree": 0}, "on_each_pair's_order": {"agree": 6, "disagree": 0}, "mean_difference": -0.0225, "mean_absolute_difference_as_percent_of_the_mean_size": 2.1, "mean_absolute_difference_in_changes_between_members_as_percent_of_their_mean_size": 4.0}, "rev-vdW-DF2 against r²SCAN+rVV10": {"on_each_member's_sign": {"agree": 4, "disagree": 0}, "on_each_pair's_order": {"agree": 6, "disagree": 0}, "mean_difference": -0.0575, "mean_absolute_difference_as_percent_of_the_mean_size": 5.3, "mean_absolute_difference_in_changes_between_members_as_percent_of_their_mean_size": 6.8}, "RPBE against r²SCAN+rVV10": {"on_each_member's_sign": {"agree": 4, "disagree": 0}, "on_each_pair's_order": {"agree": 4, "disagree": 1, "too_close_to_tell": 1}, "mean_difference": 0.208, "mean_absolute_difference_as_percent_of_the_mean_size": 19.3, "mean_absolute_difference_in_changes_between_members_as_percent_of_their_mean_size": 38.5}, "ωB97M-V on a cluster against r²SCAN+rVV10": {"on_each_member's_sign": {"agree": 4, "disagree": 0}, "on_each_pair's_order": {"agree": 6, "disagree": 0}, "mean_difference": 0.123, "mean_absolute_difference_as_percent_of_the_mean_size": 11.4, "mean_absolute_difference_in_changes_between_members_as_percent_of_their_mean_size": 1.1}, "CCSD(T) on a cluster against r²SCAN+rVV10": {"on_each_member's_sign": {"agree": 3, "disagree": 0}, "on_each_pair's_order": {"agree": 3, "disagree": 0}, "mean_difference": 0.137, "mean_absolute_difference_as_percent_of_the_mean_size": 14.2, "mean_absolute_difference_in_changes_between_members_as_percent_of_their_mean_size": 5.6}}}, {"quantity": "the largest rise on the whole way from the reactants to the products, any desorption included, in eV", "methods_and_checks": ["Plane-wave PAW DFT on slabs in VASP 6.6.1, with no zero-point terms. A learned potential proposed the structures, r²SCAN+rVV10 converged them, and any other method is a single point on those. This sort of step missed our check against measurements. Against 4 measured apparent activation energies, of silanes with silica's OH and of water with Al–CH₃, with zero-point terms added, r²SCAN+rVV10 was off by 0.27 eV on average (31% of their mean size), and too low in 2. On the same structures the error was 0.26 eV (30%) in HSE06-D3(BJ), 0.28 eV (33%) in rev-vdW-DF2, 0.48 eV (56%) in RPBE. Of 5 differences over 0.3 eV between those cases, r²SCAN+rVV10 had the right sign in 3, and was off by 0.45 eV (55%) on average. One reference was measured in supercritical CO₂, and one is our slope through two measured rates. No barrier of a metal precursor, or on a nitride, was checked. As a rough test of energies, one molecule's ligand exchanges in r²SCAN+rVV10 released this share of a whole cycle's measured heat, which includes the film's condensation: 72% for Al₂O₃. These checks, and any counts of repeated searches, are from calculations in our DFT code, another code. On our DFT code's structures for 81 cases, VASP's barriers and energies differed from that code's by a mean 0.016 eV in r²SCAN+rVV10 (1.4% of their mean size), by 0.009 eV or less in HSE06-D3(BJ) and RPBE (under 1%), and by 0.031 eV in rev-vdW-DF2 (3%). In the 38 quickest of 64 cases that were repeated whole, r²SCAN+rVV10's values differed by a median 0.013 eV (1%). But three of those searches ended with another path or site, and had values up to fourfold, or 1.5 eV, apart. RPBE has no dispersion term, so can put a state that dispersion binds, as it does a large adsorbed molecule, far too high. The methods' agreement is therefore also counted without it. A value “on a cluster” is a hybrid's on the slab, corrected to the named method on a cluster that is cut from it, and so isn't independent of that hybrid's."], "members": [{"member": "Cl", "r²SCAN+rVV10": 0.71, "CCSD(T) on a cluster": 0.68, "HSE06-D3(BJ)": 0.69, "rev-vdW-DF2": 0.63, "RPBE": 1.03, "ωB97M-V on a cluster": 0.66}, {"member": "NEt₂", "r²SCAN+rVV10": 1.24, "CCSD(T) on a cluster": 1.37, "HSE06-D3(BJ)": 1.23, "rev-vdW-DF2": 1.2, "RPBE": 1.82, "ωB97M-V on a cluster": 1.36}, {"member": "NMe₂", "r²SCAN+rVV10": 1.13, "CCSD(T) on a cluster": 1.25, "HSE06-D3(BJ)": 1.1, "rev-vdW-DF2": 1.08, "RPBE": 1.63, "ωB97M-V on a cluster": 1.25}, {"member": "NsBu₂", "r²SCAN+rVV10": 1.41, "HSE06-D3(BJ)": 1.37, "rev-vdW-DF2": 1.31, "RPBE": 2.11, "ωB97M-V on a cluster": 1.54}], "agreement": {"margin": 0.03, "all methods but CCSD(T) on a cluster and RPBE and ωB97M-V on a cluster": {"on_each_member's_sign": {"agree": 4, "disagree": 0}, "on_each_pair's_order": {"agree": 6, "disagree": 0}}, "all methods": {"on_each_member's_sign": {"agree": 4, "disagree": 0}, "on_each_pair's_order": {"agree": 6, "disagree": 0}}, "HSE06-D3(BJ) against r²SCAN+rVV10": {"on_each_member's_sign": {"agree": 4, "disagree": 0}, "on_each_pair's_order": {"agree": 6, "disagree": 0}, "mean_difference": -0.025, "mean_absolute_difference_as_percent_of_the_mean_size": 2.2, "mean_absolute_difference_in_changes_between_members_as_percent_of_their_mean_size": 4.5}, "rev-vdW-DF2 against r²SCAN+rVV10": {"on_each_member's_sign": {"agree": 4, "disagree": 0}, "on_each_pair's_order": {"agree": 6, "disagree": 0}, "mean_difference": -0.0675, "mean_absolute_difference_as_percent_of_the_mean_size": 6.0, "mean_absolute_difference_in_changes_between_members_as_percent_of_their_mean_size": 9.5}, "RPBE against r²SCAN+rVV10": {"on_each_member's_sign": {"agree": 4, "disagree": 0}, "on_each_pair's_order": {"agree": 6, "disagree": 0}, "mean_difference": 0.525, "mean_absolute_difference_as_percent_of_the_mean_size": 46.8, "mean_absolute_difference_in_changes_between_members_as_percent_of_their_mean_size": 55.2}, "ωB97M-V on a cluster against r²SCAN+rVV10": {"on_each_member's_sign": {"agree": 4, "disagree": 0}, "on_each_pair's_order": {"agree": 6, "disagree": 0}, "mean_difference": 0.08, "mean_absolute_difference_as_percent_of_the_mean_size": 9.4, "mean_absolute_difference_in_changes_between_members_as_percent_of_their_mean_size": 24.4}, "CCSD(T) on a cluster against r²SCAN+rVV10": {"on_each_member's_sign": {"agree": 3, "disagree": 0}, "on_each_pair's_order": {"agree": 3, "disagree": 0}, "mean_difference": 0.0733, "mean_absolute_difference_as_percent_of_the_mean_size": 9.1, "mean_absolute_difference_in_changes_between_members_as_percent_of_their_mean_size": 30.2}}}, {"quantity": "the saddle's energy from the gas, in eV", "methods_and_checks": ["Plane-wave PAW DFT on slabs in VASP 6.6.1, with no zero-point terms. A learned potential proposed the structures, r²SCAN+rVV10 converged them, and any other method is a single point on those. This sort of step missed our check against measurements. Against 4 measured apparent activation energies, of silanes with silica's OH and of water with Al–CH₃, with zero-point terms added, r²SCAN+rVV10 was off by 0.27 eV on average (31% of their mean size), and too low in 2. On the same structures the error was 0.26 eV (30%) in HSE06-D3(BJ), 0.28 eV (33%) in rev-vdW-DF2, 0.48 eV (56%) in RPBE. Of 5 differences over 0.3 eV between those cases, r²SCAN+rVV10 had the right sign in 3, and was off by 0.45 eV (55%) on average. One reference was measured in supercritical CO₂, and one is our slope through two measured rates. No barrier of a metal precursor, or on a nitride, was checked. As a rough test of energies, one molecule's ligand exchanges in r²SCAN+rVV10 released this share of a whole cycle's measured heat, which includes the film's condensation: 72% for Al₂O₃. These checks, and any counts of repeated searches, are from calculations in our DFT code, another code. On our DFT code's structures for 81 cases, VASP's barriers and energies differed from that code's by a mean 0.016 eV in r²SCAN+rVV10 (1.4% of their mean size), by 0.009 eV or less in HSE06-D3(BJ) and RPBE (under 1%), and by 0.031 eV in rev-vdW-DF2 (3%). In the 38 quickest of 64 cases that were repeated whole, r²SCAN+rVV10's values differed by a median 0.013 eV (1%). But three of those searches ended with another path or site, and had values up to fourfold, or 1.5 eV, apart. RPBE has no dispersion term, so can put a state that dispersion binds, as it does a large adsorbed molecule, far too high. The methods' agreement is therefore also counted without it. A value “on a cluster” is a hybrid's on the slab, corrected to the named method on a cluster that is cut from it, and so isn't independent of that hybrid's."], "members": [{"member": "Cl", "r²SCAN+rVV10": 0.0, "CCSD(T) on a cluster": 0.14, "HSE06-D3(BJ)": -0.08, "rev-vdW-DF2": 0.04, "RPBE": 1.03, "ωB97M-V on a cluster": 0.09}, {"member": "NEt₂", "r²SCAN+rVV10": 0.7, "CCSD(T) on a cluster": 0.81, "HSE06-D3(BJ)": 0.64, "rev-vdW-DF2": 0.71, "RPBE": 1.82, "ωB97M-V on a cluster": 0.8}, {"member": "NMe₂", "r²SCAN+rVV10": 0.74, "CCSD(T) on a cluster": 0.83, "HSE06-D3(BJ)": 0.67, "rev-vdW-DF2": 0.73, "RPBE": 1.63, "ωB97M-V on a cluster": 0.83}, {"member": "NsBu₂", "r²SCAN+rVV10": 0.77, "HSE06-D3(BJ)": 0.68, "rev-vdW-DF2": 0.78, "RPBE": 2.11, "ωB97M-V on a cluster": 0.84}], "agreement": {"margin": 0.03, "all methods but CCSD(T) on a cluster and RPBE and ωB97M-V on a cluster": {"on_each_member's_sign": {"agree": 3, "disagree": 1}, "on_each_pair's_order": {"agree": 4, "disagree": 0, "too_close_to_tell": 2}}, "all methods": {"on_each_member's_sign": {"agree": 3, "disagree": 1}, "on_each_pair's_order": {"agree": 4, "disagree": 1, "too_close_to_tell": 1}}, "HSE06-D3(BJ) against r²SCAN+rVV10": {"on_each_member's_sign": {"agree": 3, "disagree": 0, "too_close_to_tell": 1}, "on_each_pair's_order": {"agree": 4, "disagree": 0, "too_close_to_tell": 2}, "mean_difference": -0.075, "mean_absolute_difference_as_percent_of_the_mean_size": 13.6, "mean_absolute_difference_in_changes_between_members_as_percent_of_their_mean_size": 4.3}, "rev-vdW-DF2 against r²SCAN+rVV10": {"on_each_member's_sign": {"agree": 3, "disagree": 0, "too_close_to_tell": 1}, "on_each_pair's_order": {"agree": 4, "disagree": 0, "too_close_to_tell": 2}, "mean_difference": 0.0125, "mean_absolute_difference_as_percent_of_the_mean_size": 3.2, "mean_absolute_difference_in_changes_between_members_as_percent_of_their_mean_size": 6.4}, "RPBE against r²SCAN+rVV10": {"on_each_member's_sign": {"agree": 3, "disagree": 0, "too_close_to_tell": 1}, "on_each_pair's_order": {"agree": 4, "disagree": 1, "too_close_to_tell": 1}, "mean_difference": 1.09, "mean_absolute_difference_as_percent_of_the_mean_size": 198.2, "mean_absolute_difference_in_changes_between_members_as_percent_of_their_mean_size": 61.3}, "ωB97M-V on a cluster against r²SCAN+rVV10": {"on_each_member's_sign": {"agree": 3, "disagree": 0, "too_close_to_tell": 1}, "on_each_pair's_order": {"agree": 4, "disagree": 0, "too_close_to_tell": 2}, "mean_difference": 0.0875, "mean_absolute_difference_as_percent_of_the_mean_size": 15.8, "mean_absolute_difference_in_changes_between_members_as_percent_of_their_mean_size": 3.8}, "CCSD(T) on a cluster against r²SCAN+rVV10": {"on_each_member's_sign": {"agree": 2, "disagree": 0, "too_close_to_tell": 1}, "on_each_pair's_order": {"agree": 2, "disagree": 0, "too_close_to_tell": 1}, "mean_difference": 0.113, "mean_absolute_difference_as_percent_of_the_mean_size": 23.6, "mean_absolute_difference_in_changes_between_members_as_percent_of_their_mean_size": 6.8}}}, {"quantity": "the adsorption energy, in eV", "methods_and_checks": ["Plane-wave PAW DFT on slabs in VASP 6.6.1, with no zero-point terms. A learned potential proposed the structures, r²SCAN+rVV10 converged them, and any other method is a single point on those. This sort of step missed our check against measurements. Against 4 measured apparent activation energies, of silanes with silica's OH and of water with Al–CH₃, with zero-point terms added, r²SCAN+rVV10 was off by 0.27 eV on average (31% of their mean size), and too low in 2. On the same structures the error was 0.26 eV (30%) in HSE06-D3(BJ), 0.28 eV (33%) in rev-vdW-DF2, 0.48 eV (56%) in RPBE. Of 5 differences over 0.3 eV between those cases, r²SCAN+rVV10 had the right sign in 3, and was off by 0.45 eV (55%) on average. One reference was measured in supercritical CO₂, and one is our slope through two measured rates. No barrier of a metal precursor, or on a nitride, was checked. As a rough test of energies, one molecule's ligand exchanges in r²SCAN+rVV10 released this share of a whole cycle's measured heat, which includes the film's condensation: 72% for Al₂O₃. These checks, and any counts of repeated searches, are from calculations in our DFT code, another code. On our DFT code's structures for 81 cases, VASP's barriers and energies differed from that code's by a mean 0.016 eV in r²SCAN+rVV10 (1.4% of their mean size), by 0.009 eV or less in HSE06-D3(BJ) and RPBE (under 1%), and by 0.031 eV in rev-vdW-DF2 (3%). In the 38 quickest of 64 cases that were repeated whole, r²SCAN+rVV10's values differed by a median 0.013 eV (1%). But three of those searches ended with another path or site, and had values up to fourfold, or 1.5 eV, apart. RPBE has no dispersion term, so can put a state that dispersion binds, as it does a large adsorbed molecule, far too high. The methods' agreement is therefore also counted without it. A value “on a cluster” is a hybrid's on the slab, corrected to the named method on a cluster that is cut from it, and so isn't independent of that hybrid's."], "members": [{"member": "Cl", "r²SCAN+rVV10": -0.48, "CCSD(T) on a cluster": -0.54, "HSE06-D3(BJ)": -0.56, "rev-vdW-DF2": -0.41, "RPBE": 0.35, "ωB97M-V on a cluster": -0.55}, {"member": "NEt₂", "r²SCAN+rVV10": -0.54, "CCSD(T) on a cluster": -0.56, "HSE06-D3(BJ)": -0.59, "rev-vdW-DF2": -0.48, "RPBE": 0.28, "ωB97M-V on a cluster": -0.56}, {"member": "NMe₂", "r²SCAN+rVV10": -0.39, "CCSD(T) on a cluster": -0.42, "HSE06-D3(BJ)": -0.43, "rev-vdW-DF2": -0.35, "RPBE": 0.16, "ωB97M-V on a cluster": -0.42}, {"member": "NsBu₂", "r²SCAN+rVV10": -0.64, "HSE06-D3(BJ)": -0.69, "rev-vdW-DF2": -0.53, "RPBE": 0.67, "ωB97M-V on a cluster": -0.7}], "agreement": {"margin": 0.03, "all methods but CCSD(T) on a cluster and RPBE and ωB97M-V on a cluster": {"on_each_member's_sign": {"agree": 4, "disagree": 0}, "on_each_pair's_order": {"agree": 5, "disagree": 0, "too_close_to_tell": 1}}, "all methods": {"on_each_member's_sign": {"agree": 0, "disagree": 4}, "on_each_pair's_order": {"agree": 0, "disagree": 5, "too_close_to_tell": 1}}, "HSE06-D3(BJ) against r²SCAN+rVV10": {"on_each_member's_sign": {"agree": 4, "disagree": 0}, "on_each_pair's_order": {"agree": 5, "disagree": 0, "too_close_to_tell": 1}, "mean_difference": -0.055, "mean_absolute_difference_as_percent_of_the_mean_size": 10.7, "mean_absolute_difference_in_changes_between_members_as_percent_of_their_mean_size": 14.8}, "rev-vdW-DF2 against r²SCAN+rVV10": {"on_each_member's_sign": {"agree": 4, "disagree": 0}, "on_each_pair's_order": {"agree": 6, "disagree": 0}, "mean_difference": 0.07, "mean_absolute_difference_as_percent_of_the_mean_size": 13.7, "mean_absolute_difference_in_changes_between_members_as_percent_of_their_mean_size": 27.2}, "RPBE against r²SCAN+rVV10": {"on_each_member's_sign": {"agree": 0, "disagree": 4}, "on_each_pair's_order": {"agree": 1, "disagree": 5}, "mean_difference": 0.878, "mean_absolute_difference_as_percent_of_the_mean_size": 171.2, "mean_absolute_difference_in_changes_between_members_as_percent_of_their_mean_size": 282.7}, "ωB97M-V on a cluster against r²SCAN+rVV10": {"on_each_member's_sign": {"agree": 4, "disagree": 0}, "on_each_pair's_order": {"agree": 5, "disagree": 0, "too_close_to_tell": 1}, "mean_difference": -0.045, "mean_absolute_difference_as_percent_of_the_mean_size": 8.8, "mean_absolute_difference_in_changes_between_members_as_percent_of_their_mean_size": 22.2}, "CCSD(T) on a cluster against r²SCAN+rVV10": {"on_each_member's_sign": {"agree": 3, "disagree": 0}, "on_each_pair's_order": {"agree": 2, "disagree": 0, "too_close_to_tell": 1}, "mean_difference": -0.0367, "mean_absolute_difference_as_percent_of_the_mean_size": 7.8, "mean_absolute_difference_in_changes_between_members_as_percent_of_their_mean_size": 26.7}}}, {"quantity": "the reaction energy, in eV", "methods_and_checks": ["Plane-wave PAW DFT on slabs in VASP 6.6.1, with no zero-point terms. A learned potential proposed the structures, r²SCAN+rVV10 converged them, and any other method is a single point on those. This sort of step missed our check against measurements. Against 4 measured apparent activation energies, of silanes with silica's OH and of water with Al–CH₃, with zero-point terms added, r²SCAN+rVV10 was off by 0.27 eV on average (31% of their mean size), and too low in 2. On the same structures the error was 0.26 eV (30%) in HSE06-D3(BJ), 0.28 eV (33%) in rev-vdW-DF2, 0.48 eV (56%) in RPBE. Of 5 differences over 0.3 eV between those cases, r²SCAN+rVV10 had the right sign in 3, and was off by 0.45 eV (55%) on average. One reference was measured in supercritical CO₂, and one is our slope through two measured rates. No barrier of a metal precursor, or on a nitride, was checked. As a rough test of energies, one molecule's ligand exchanges in r²SCAN+rVV10 released this share of a whole cycle's measured heat, which includes the film's condensation: 72% for Al₂O₃. These checks, and any counts of repeated searches, are from calculations in our DFT code, another code. On our DFT code's structures for 81 cases, VASP's barriers and energies differed from that code's by a mean 0.016 eV in r²SCAN+rVV10 (1.4% of their mean size), by 0.009 eV or less in HSE06-D3(BJ) and RPBE (under 1%), and by 0.031 eV in rev-vdW-DF2 (3%). In the 38 quickest of 64 cases that were repeated whole, r²SCAN+rVV10's values differed by a median 0.013 eV (1%). But three of those searches ended with another path or site, and had values up to fourfold, or 1.5 eV, apart. RPBE has no dispersion term, so can put a state that dispersion binds, as it does a large adsorbed molecule, far too high. The methods' agreement is therefore also counted without it. A value “on a cluster” is a hybrid's on the slab, corrected to the named method on a cluster that is cut from it, and so isn't independent of that hybrid's."], "members": [{"member": "Cl", "r²SCAN+rVV10": 0.19, "CCSD(T) on a cluster": 0.07, "HSE06-D3(BJ)": 0.1, "rev-vdW-DF2": 0.18, "RPBE": 0.5, "ωB97M-V on a cluster": 0.12}, {"member": "NEt₂", "r²SCAN+rVV10": -0.39, "CCSD(T) on a cluster": -0.47, "HSE06-D3(BJ)": -0.48, "rev-vdW-DF2": -0.36, "RPBE": -0.23, "ωB97M-V on a cluster": -0.47}, {"member": "NMe₂", "r²SCAN+rVV10": -0.32, "CCSD(T) on a cluster": -0.42, "HSE06-D3(BJ)": -0.42, "rev-vdW-DF2": -0.29, "RPBE": -0.1, "ωB97M-V on a cluster": -0.41}, {"member": "NsBu₂", "r²SCAN+rVV10": -0.42, "HSE06-D3(BJ)": -0.51, "rev-vdW-DF2": -0.4, "RPBE": -0.38, "ωB97M-V on a cluster": -0.48}], "agreement": {"margin": 0.03, "all methods but CCSD(T) on a cluster and RPBE and ωB97M-V on a cluster": {"on_each_member's_sign": {"agree": 4, "disagree": 0}, "on_each_pair's_order": {"agree": 5, "disagree": 0, "too_close_to_tell": 1}}, "all methods": {"on_each_member's_sign": {"agree": 4, "disagree": 0}, "on_each_pair's_order": {"agree": 5, "disagree": 0, "too_close_to_tell": 1}}, "HSE06-D3(BJ) against r²SCAN+rVV10": {"on_each_member's_sign": {"agree": 4, "disagree": 0}, "on_each_pair's_order": {"agree": 5, "disagree": 0, "too_close_to_tell": 1}, "mean_difference": -0.0925, "mean_absolute_difference_as_percent_of_the_mean_size": 28.0, "mean_absolute_difference_in_changes_between_members_as_percent_of_their_mean_size": 1.6}, "rev-vdW-DF2 against r²SCAN+rVV10": {"on_each_member's_sign": {"agree": 4, "disagree": 0}, "on_each_pair's_order": {"agree": 5, "disagree": 0, "too_close_to_tell": 1}, "mean_difference": 0.0175, "mean_absolute_difference_as_percent_of_the_mean_size": 6.8, "mean_absolute_difference_in_changes_between_members_as_percent_of_their_mean_size": 6.8}, "RPBE against r²SCAN+rVV10": {"on_each_member's_sign": {"agree": 4, "disagree": 0}, "on_each_pair's_order": {"agree": 5, "disagree": 0, "too_close_to_tell": 1}, "mean_difference": 0.182, "mean_absolute_difference_as_percent_of_the_mean_size": 55.3, "mean_absolute_difference_in_changes_between_members_as_percent_of_their_mean_size": 45.8}, "ωB97M-V on a cluster against r²SCAN+rVV10": {"on_each_member's_sign": {"agree": 4, "disagree": 0}, "on_each_pair's_order": {"agree": 5, "disagree": 0, "too_close_to_tell": 1}, "mean_difference": -0.075, "mean_absolute_difference_as_percent_of_the_mean_size": 22.7, "mean_absolute_difference_in_changes_between_members_as_percent_of_their_mean_size": 5.3}, "CCSD(T) on a cluster against r²SCAN+rVV10": {"on_each_member's_sign": {"agree": 3, "disagree": 0}, "on_each_pair's_order": {"agree": 3, "disagree": 0}, "mean_difference": -0.1, "mean_absolute_difference_as_percent_of_the_mean_size": 33.3, "mean_absolute_difference_in_changes_between_members_as_percent_of_their_mean_size": 6.9}}}]}